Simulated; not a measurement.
{"formula": "Gd2Ti2O7", "space_group": "Fd-3m", "property": "a calculation that gave no result", "of": {"calculation": "a search for hops corrected in HSE06", "settings": {"ion": "Gd", "by": "vacancy", "directions": 1}}, "method": {"name": "a search for hops corrected in HSE06, for the crystal as relaxed in r²SCAN", "program": "dft"}, "notes": ["The remaining notes are on the crystal's structure and ground state.", "In a wide-gap oxide of Ti, V, Nb, Ta, Mo or W, the gap in r²SCAN is typically 0 to 15% below the measured edge of absorption, by our tests.", "r²SCAN can choose the wrong magnetic order, or give one to a crystal that really has none."], "caution": "The crystal's structure or ground state is in some doubt; see the notes after the results.", "structure": {"origin_choice": 2, "cell": {"a": 10.178}, "sites": [["Gd", "16c", 0, 0, 0], ["Ti", "16d", 0.5, 0.5, 0.5], ["O", "8a", 0.125, 0.125, 0.125], ["O", "48f", 0.4225, 0.125, 0.125]], "relaxed_in": "r²SCAN", "starting_structure": "a calculated one from the Materials Project"}, "ground_state": {"method": "r²SCAN", "program": "dft", "energy_above_hull_meV_per_atom": 0, "magnetic_order": "antiferromagnetic"}, "notes_on_the_results": {"notes": ["No barrier is given for Gd by vacancies, since DFT moves the saddle's atoms so far from the learned potential's places that it may be another one. The search ran in the learned potential PET-OMat, in a supercell of 88 atoms that repeats every 10.2 Å, with the crystal's lattice held. The vacancy is made by removing Gd³⁺, against a uniform background charge. A real vacancy may take a lower charge than that. The lattice is r²SCAN's, and HSE06's own could give another barrier. r²SCAN by the DFT code ran first, and put the saddle that seems to limit the path at 2.81 eV, with no correction for the cell's size. That isn't HSE06's value. The semilocal functional's forces were already small for the vacancy, which it left as the potential had relaxed it. Energies are counted from the vacancy's lowest form, and the potential's values, with the same correction for the cell's size, are in brackets. Those come from structures that the potential relaxed and DFT didn't. The hop calculated in HSE06 is one of 3.60 Å along ⟨110⟩, with its saddle at 2.24 eV (2.39). The potential's own energies, on structures that it relaxed and DFT didn't, give 2.39 eV. Taken as they stand, DFT's give a path in all three directions at 2.24 eV, which includes +0.01 eV for the cell's size, from structures that the potential relaxed and DFT didn't. That figure fails a check, so it may be far off, and doesn't count as a value. For such a defect a potential can be much farther from DFT than for a simple ion in a salt. In the supercell the potential has 2.39 eV for the saddle that limits its own easiest path, and on the same structures, with no atom moved, a second potential, MACE-MPA-0, has 2.47 eV.", "The remaining notes are on the crystal's structure and ground state.", "Learned potentials relaxed some other structures of this formula and put them higher, and DFT didn't calculate them, so one may still be lower."]}, "run_times": {"this_calculation": ["PBEsol+U single point (22 atoms, 2×2×2 k-mesh, spin-polarised): 12 s on 4 vCPUs (AMD EPYC).", "HSE06 single point, 15 runs (spin-polarised): from 73 s (22 atoms, 16 k-points) to 13 min (87 atoms, 1 k-point, charged cell) on 16 vCPUs (AMD EPYC), summing to 2.7 h.", "r²SCAN single point (22 atoms, 16 k-points, spin-polarised): 18 s on 4 vCPUs (AMD EPYC).", "r²SCAN single point, 3 runs (87 atoms, 1 k-point, spin-polarised, charged cell): 21 to 44 s each on 16 vCPUs, summing to 1.8 min.", "The learned potential PET-OMat, relaxations and nudged elastic bands for a vacancy's hops (87 atoms, at least 1 path, minima and saddles relaxed again with 175 atoms): 99 s on 16 vCPUs (Intel Xeon).", "The learned potential PET-OMat, finite-difference Hessian to precondition DFT's steps, 2 runs (87 atoms): 70 to 71 s each on 4 vCPUs (AMD EPYC).", "Together these used 44 vCPU-hours."]}}